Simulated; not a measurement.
{"series": "the passivants of one O vacancy (at O132, a vacancy of O) in a stack of amorphous SiO₂ on amorphous InGaZnO₄ (model 2), by the passivant", "what_changes": "the passivant", "about": "These values are gathered from the members' own records, and the series may have further members that aren't given here. A pair of members is compared in the methods that have both. The methods disagree on it if two put it in opposite orders, each by more than any stated margin, and it's otherwise too close to tell if one is within that margin. Signs are counted likewise. A percentage is null where the mean size is within the margin. Agreement between methods doesn't show that they're right.", "quantities": [{"quantity": "the binding energy against the free atoms or radicals, in eV, with the Fermi level at mid-gap in amorphous InGaZnO₄", "methods_and_checks": ["Plane-wave PAW DFT, with waves that fade out about a cutoff of 510 eV and end at 561, the one k-point (¼, ¼, ¼) and 0.01 eV of Gaussian smearing. The meta-GGA r²SCAN and the screened hybrid HSE06 each relaxed all the atoms, at a fixed lattice. The learned potential PET-MAD proposed the forms. Each defect is in its lowest held charge, and a group such as OH is whole unless a note says otherwise. A layer's band edges are calculated apart, in the same functional on a k-mesh, and lined up by the potential at its inner atoms. They are the bulk material's, and lack a thin layer's confinement, though a monolayer's are those of the lone sheet. A crystal's have r²SCAN's shift from spin–orbit coupling, which nothing else has, and a glass's lie in the tails of its bands. Against 10 measured activation energies of H₂'s reaction with dangling bonds and of the H's loss, with zero-point terms, HSE06 was 0.35 eV off on average (16% of their size). That missed our marks, but beat predicting no change between like cases. The others' mean misses were: HISS 0.36 eV (17%), r²SCAN 0.39 eV (18%). At the Si and Ge of a channel, its barriers counted from H₂ in the gas were on average 0.33 eV too low (21%), and its energies to free an H atom 0.48 eV too high (18%). Some of the measured barriers count from H₂ dissolved in the oxide, which could move that first error by 0.1 eV (6%) either way. Those are all in Si, SiGe, SiC or SiO₂, and no other material's, passivant's or step's energy was checked. r²SCAN's anharmonic X–H stretches were on average 2.6% from 12 measured ones, some of them on free surfaces. That failed our check, as it did no better between like cases than predicting no change. Against 10 measured levels of dangling bonds at Si and SiC under SiO₂, HSE06 was 0.58 eV off on average (28% of the gap). That failed our check, as it did no better between like cases than predicting no change. On Si its +1/0 levels were on average 0.31 eV too low (28%), and its 0/−1 levels 0.13 eV too high (12%). On SiC those of a C adatom over a second-layer C, which may not be the measured centre, were 2.01 eV too high (62%). Against 46 measured levels of main-group defects in bulk crystals, placed in the middle of such stacks' channels, HSE06 gave a value for 43, and was 0.13 eV off on average (7% of the gap). That missed our marks, but beat predicting no change between like cases. Against 24 measured levels of transition metals placed likewise, HSE06 was 0.18 eV off on average (13% of the gap). That passed our check. Against 9 measured levels in insulators, which are less surely assigned, HSE06 gave a value for 7, and was 0.54 eV off on average (8% of the insulator's calculated gap), mostly too low. That missed our marks, but beat predicting no change between like cases. Against 36 measured valence offsets at insulators, HSE06 was 0.73 eV off on average (36% of their size), mostly too low. That missed our marks, but beat predicting no change between like cases. HSE06's isotropic hyperfine couplings were a median of 22% from 9 measured ones. That missed our marks, but beat predicting no change between like cases. For amorphous SiO₂ on amorphous InGaZnO₄ (model 2), the HSE06 barrier for holes from amorphous InGaZnO₄ into amorphous SiO₂, as a mean over its interfaces, is 0.48 eV (30%) under one laboratory's measurement."], "members": [{"member": "2 F", "note": "At mid-gap HSE06 has the charge +2 when bare, and 0 with the passivant. "}, {"member": "2 H", "note": "At mid-gap HSE06 has the charge +2 when bare, and +4 with the passivant. In HSE06's charge +4 the passivant has left the vacancy's neighbours, and bonds only to O100 and O213. That charge's energies and levels are those of the open vacancy with the passivant beside it. This site's other passivants may count from the higher form, so their energies needn't compare with these. Bare: In HSE06's charge +2 the stack has rebonded well beyond the defect, and an atom over 5 Å away has moved by over 1 Å. Its energy and levels include that rearrangement. With the passivant: In HSE06 these atoms have left their sites in the clean stack, by up to 1.6 Å: in charge +4, O100. The energies and levels of such a charge include that rearrangement. With the passivant: In HSE06's charge +4 the stack has rebonded well beyond the defect, and an atom over 5 Å away has moved by over 1 Å. Its energy and levels include that rearrangement. "}, {"member": "F", "note": "At mid-gap HSE06 has the charge +2 when bare, and +1 with the passivant. "}, {"member": "H", "note": "At mid-gap HSE06 has the charge +2 when bare, and +3 with the passivant. In HSE06's charge +3 the passivant has left the vacancy's neighbours, and bonds only to O100. That charge's energies and levels are those of the open vacancy with the passivant beside it. "}, {"member": "NH", "note": "At mid-gap HSE06 has the charge +2 when bare, and 0 with the passivant. In HSE06's charge +2 the group has come apart, as H247 has left it. In HSE06's charge +1 the group has come apart, as H247 has left it. "}]}, {"quantity": "the energy that passivation takes up, in eV, with atoms exchanged with their elements and the Fermi level at mid-gap in amorphous InGaZnO₄", "methods_and_checks": ["Plane-wave PAW DFT, with waves that fade out about a cutoff of 510 eV and end at 561, the one k-point (¼, ¼, ¼) and 0.01 eV of Gaussian smearing. The meta-GGA r²SCAN and the screened hybrid HSE06 each relaxed all the atoms, at a fixed lattice. The learned potential PET-MAD proposed the forms. Each defect is in its lowest held charge, and a group such as OH is whole unless a note says otherwise. A layer's band edges are calculated apart, in the same functional on a k-mesh, and lined up by the potential at its inner atoms. They are the bulk material's, and lack a thin layer's confinement, though a monolayer's are those of the lone sheet. A crystal's have r²SCAN's shift from spin–orbit coupling, which nothing else has, and a glass's lie in the tails of its bands. Against 10 measured activation energies of H₂'s reaction with dangling bonds and of the H's loss, with zero-point terms, HSE06 was 0.35 eV off on average (16% of their size). That missed our marks, but beat predicting no change between like cases. The others' mean misses were: HISS 0.36 eV (17%), r²SCAN 0.39 eV (18%). At the Si and Ge of a channel, its barriers counted from H₂ in the gas were on average 0.33 eV too low (21%), and its energies to free an H atom 0.48 eV too high (18%). Some of the measured barriers count from H₂ dissolved in the oxide, which could move that first error by 0.1 eV (6%) either way. Those are all in Si, SiGe, SiC or SiO₂, and no other material's, passivant's or step's energy was checked. r²SCAN's anharmonic X–H stretches were on average 2.6% from 12 measured ones, some of them on free surfaces. That failed our check, as it did no better between like cases than predicting no change. Against 10 measured levels of dangling bonds at Si and SiC under SiO₂, HSE06 was 0.58 eV off on average (28% of the gap). That failed our check, as it did no better between like cases than predicting no change. On Si its +1/0 levels were on average 0.31 eV too low (28%), and its 0/−1 levels 0.13 eV too high (12%). On SiC those of a C adatom over a second-layer C, which may not be the measured centre, were 2.01 eV too high (62%). Against 46 measured levels of main-group defects in bulk crystals, placed in the middle of such stacks' channels, HSE06 gave a value for 43, and was 0.13 eV off on average (7% of the gap). That missed our marks, but beat predicting no change between like cases. Against 24 measured levels of transition metals placed likewise, HSE06 was 0.18 eV off on average (13% of the gap). That passed our check. Against 9 measured levels in insulators, which are less surely assigned, HSE06 gave a value for 7, and was 0.54 eV off on average (8% of the insulator's calculated gap), mostly too low. That missed our marks, but beat predicting no change between like cases. Against 36 measured valence offsets at insulators, HSE06 was 0.73 eV off on average (36% of their size), mostly too low. That missed our marks, but beat predicting no change between like cases. HSE06's isotropic hyperfine couplings were a median of 22% from 9 measured ones. That missed our marks, but beat predicting no change between like cases. For amorphous SiO₂ on amorphous InGaZnO₄ (model 2), the HSE06 barrier for holes from amorphous InGaZnO₄ into amorphous SiO₂, as a mean over its interfaces, is 0.48 eV (30%) under one laboratory's measurement."], "members": [{"member": "2 F", "note": "At mid-gap HSE06 has the charge +2 when bare, and 0 with the passivant. "}, {"member": "2 H", "note": "At mid-gap HSE06 has the charge +2 when bare, and +4 with the passivant. In HSE06's charge +4 the passivant has left the vacancy's neighbours, and bonds only to O100 and O213. That charge's energies and levels are those of the open vacancy with the passivant beside it. This site's other passivants may count from the higher form, so their energies needn't compare with these. Bare: In HSE06's charge +2 the stack has rebonded well beyond the defect, and an atom over 5 Å away has moved by over 1 Å. Its energy and levels include that rearrangement. With the passivant: In HSE06 these atoms have left their sites in the clean stack, by up to 1.6 Å: in charge +4, O100. The energies and levels of such a charge include that rearrangement. With the passivant: In HSE06's charge +4 the stack has rebonded well beyond the defect, and an atom over 5 Å away has moved by over 1 Å. Its energy and levels include that rearrangement. "}, {"member": "F", "note": "At mid-gap HSE06 has the charge +2 when bare, and +1 with the passivant. "}, {"member": "H", "note": "At mid-gap HSE06 has the charge +2 when bare, and +3 with the passivant. In HSE06's charge +3 the passivant has left the vacancy's neighbours, and bonds only to O100. That charge's energies and levels are those of the open vacancy with the passivant beside it. "}, {"member": "NH", "note": "At mid-gap HSE06 has the charge +2 when bare, and 0 with the passivant. In HSE06's charge +2 the group has come apart, as H247 has left it. In HSE06's charge +1 the group has come apart, as H247 has left it. "}]}, {"quantity": "the level +2/0 with the passivant, in eV over the valence edge of amorphous InGaZnO₄", "methods_and_checks": ["Plane-wave PAW DFT, with waves that fade out about a cutoff of 510 eV and end at 561, the one k-point (¼, ¼, ¼) and 0.01 eV of Gaussian smearing. The meta-GGA r²SCAN and the screened hybrid HSE06 each relaxed all the atoms, at a fixed lattice. The learned potential PET-MAD proposed the forms. Each defect is in its lowest held charge, and a group such as OH is whole unless a note says otherwise. A layer's band edges are calculated apart, in the same functional on a k-mesh, and lined up by the potential at its inner atoms. They are the bulk material's, and lack a thin layer's confinement, though a monolayer's are those of the lone sheet. A crystal's have r²SCAN's shift from spin–orbit coupling, which nothing else has, and a glass's lie in the tails of its bands. Against 10 measured activation energies of H₂'s reaction with dangling bonds and of the H's loss, with zero-point terms, HSE06 was 0.35 eV off on average (16% of their size). That missed our marks, but beat predicting no change between like cases. The others' mean misses were: HISS 0.36 eV (17%), r²SCAN 0.39 eV (18%). At the Si and Ge of a channel, its barriers counted from H₂ in the gas were on average 0.33 eV too low (21%), and its energies to free an H atom 0.48 eV too high (18%). Some of the measured barriers count from H₂ dissolved in the oxide, which could move that first error by 0.1 eV (6%) either way. Those are all in Si, SiGe, SiC or SiO₂, and no other material's, passivant's or step's energy was checked. r²SCAN's anharmonic X–H stretches were on average 2.6% from 12 measured ones, some of them on free surfaces. That failed our check, as it did no better between like cases than predicting no change. Against 10 measured levels of dangling bonds at Si and SiC under SiO₂, HSE06 was 0.58 eV off on average (28% of the gap). That failed our check, as it did no better between like cases than predicting no change. On Si its +1/0 levels were on average 0.31 eV too low (28%), and its 0/−1 levels 0.13 eV too high (12%). On SiC those of a C adatom over a second-layer C, which may not be the measured centre, were 2.01 eV too high (62%). Against 46 measured levels of main-group defects in bulk crystals, placed in the middle of such stacks' channels, HSE06 gave a value for 43, and was 0.13 eV off on average (7% of the gap). That missed our marks, but beat predicting no change between like cases. Against 24 measured levels of transition metals placed likewise, HSE06 was 0.18 eV off on average (13% of the gap). That passed our check. Against 9 measured levels in insulators, which are less surely assigned, HSE06 gave a value for 7, and was 0.54 eV off on average (8% of the insulator's calculated gap), mostly too low. That missed our marks, but beat predicting no change between like cases. Against 36 measured valence offsets at insulators, HSE06 was 0.73 eV off on average (36% of their size), mostly too low. That missed our marks, but beat predicting no change between like cases. HSE06's isotropic hyperfine couplings were a median of 22% from 9 measured ones. That missed our marks, but beat predicting no change between like cases. For amorphous SiO₂ on amorphous InGaZnO₄ (model 2), the HSE06 barrier for holes from amorphous InGaZnO₄ into amorphous SiO₂, as a mean over its interfaces, is 0.48 eV (30%) under one laboratory's measurement."], "members": [{"member": "2 H", "note": "In HSE06 these two charges are never the lowest together. In HSE06's charge +4 the passivant has left the vacancy's neighbours, and bonds only to O100 and O213. That charge's energies and levels are those of the open vacancy with the passivant beside it. This site's other passivants may count from the higher form, so their energies needn't compare with these. Bare: In HSE06's charge +2 the stack has rebonded well beyond the defect, and an atom over 5 Å away has moved by over 1 Å. Its energy and levels include that rearrangement. With the passivant: In HSE06 these atoms have left their sites in the clean stack, by up to 1.6 Å: in charge +4, O100. The energies and levels of such a charge include that rearrangement. With the passivant: In HSE06's charge +4 the stack has rebonded well beyond the defect, and an atom over 5 Å away has moved by over 1 Å. Its energy and levels include that rearrangement. ", "HSE06": 1.49, "HISS": 1.92, "TASK": 0.5, "r²SCAN": 0.54}, {"member": "NH", "note": "In HSE06's charge +2 the group has come apart, as H247 has left it. In HSE06's charge +1 the group has come apart, as H247 has left it. ", "HSE06": -0.39, "HISS": -0.06, "TASK": -1.57, "r²SCAN": -1.29}], "agreement": {"margin": 0.05, "HISS against HSE06": {"on_each_member's_sign": {"agree": 2, "disagree": 0}, "on_each_pair's_order": {"agree": 1, "disagree": 0}, "mean_difference": 0.38, "mean_absolute_difference_as_percent_of_the_mean_size": 40.4, "mean_absolute_difference_in_changes_between_members_as_percent_of_their_mean_size": 5.3}, "TASK against HSE06": {"on_each_member's_sign": {"agree": 2, "disagree": 0}, "on_each_pair's_order": {"agree": 1, "disagree": 0}, "mean_difference": -1.08, "mean_absolute_difference_as_percent_of_the_mean_size": 115.4, "mean_absolute_difference_in_changes_between_members_as_percent_of_their_mean_size": 10.1}, "r²SCAN against HSE06": {"on_each_member's_sign": {"agree": 2, "disagree": 0}, "on_each_pair's_order": {"agree": 1, "disagree": 0}, "mean_difference": -0.925, "mean_absolute_difference_as_percent_of_the_mean_size": 98.4, "mean_absolute_difference_in_changes_between_members_as_percent_of_their_mean_size": 2.7}}}, {"quantity": "the level +1/0 with the passivant, in eV over the valence edge of amorphous InGaZnO₄", "methods_and_checks": ["Plane-wave PAW DFT, with waves that fade out about a cutoff of 510 eV and end at 561, the one k-point (¼, ¼, ¼) and 0.01 eV of Gaussian smearing. The meta-GGA r²SCAN and the screened hybrid HSE06 each relaxed all the atoms, at a fixed lattice. The learned potential PET-MAD proposed the forms. Each defect is in its lowest held charge, and a group such as OH is whole unless a note says otherwise. A layer's band edges are calculated apart, in the same functional on a k-mesh, and lined up by the potential at its inner atoms. They are the bulk material's, and lack a thin layer's confinement, though a monolayer's are those of the lone sheet. A crystal's have r²SCAN's shift from spin–orbit coupling, which nothing else has, and a glass's lie in the tails of its bands. Against 10 measured activation energies of H₂'s reaction with dangling bonds and of the H's loss, with zero-point terms, HSE06 was 0.35 eV off on average (16% of their size). That missed our marks, but beat predicting no change between like cases. The others' mean misses were: HISS 0.36 eV (17%), r²SCAN 0.39 eV (18%). At the Si and Ge of a channel, its barriers counted from H₂ in the gas were on average 0.33 eV too low (21%), and its energies to free an H atom 0.48 eV too high (18%). Some of the measured barriers count from H₂ dissolved in the oxide, which could move that first error by 0.1 eV (6%) either way. Those are all in Si, SiGe, SiC or SiO₂, and no other material's, passivant's or step's energy was checked. r²SCAN's anharmonic X–H stretches were on average 2.6% from 12 measured ones, some of them on free surfaces. That failed our check, as it did no better between like cases than predicting no change. Against 10 measured levels of dangling bonds at Si and SiC under SiO₂, HSE06 was 0.58 eV off on average (28% of the gap). That failed our check, as it did no better between like cases than predicting no change. On Si its +1/0 levels were on average 0.31 eV too low (28%), and its 0/−1 levels 0.13 eV too high (12%). On SiC those of a C adatom over a second-layer C, which may not be the measured centre, were 2.01 eV too high (62%). Against 46 measured levels of main-group defects in bulk crystals, placed in the middle of such stacks' channels, HSE06 gave a value for 43, and was 0.13 eV off on average (7% of the gap). That missed our marks, but beat predicting no change between like cases. Against 24 measured levels of transition metals placed likewise, HSE06 was 0.18 eV off on average (13% of the gap). That passed our check. Against 9 measured levels in insulators, which are less surely assigned, HSE06 gave a value for 7, and was 0.54 eV off on average (8% of the insulator's calculated gap), mostly too low. That missed our marks, but beat predicting no change between like cases. Against 36 measured valence offsets at insulators, HSE06 was 0.73 eV off on average (36% of their size), mostly too low. That missed our marks, but beat predicting no change between like cases. HSE06's isotropic hyperfine couplings were a median of 22% from 9 measured ones. That missed our marks, but beat predicting no change between like cases. For amorphous SiO₂ on amorphous InGaZnO₄ (model 2), the HSE06 barrier for holes from amorphous InGaZnO₄ into amorphous SiO₂, as a mean over its interfaces, is 0.48 eV (30%) under one laboratory's measurement."], "members": [{"member": "F", "note": "In HSE06 these two charges are never the lowest together. ", "HSE06": 3.85, "HISS": 4.28, "TASK": 3.45, "r²SCAN": 2.92}, {"member": "H", "note": "In HSE06 these two charges are never the lowest together. In HSE06's charge +3 the passivant has left the vacancy's neighbours, and bonds only to O100. That charge's energies and levels are those of the open vacancy with the passivant beside it. ", "HSE06": 3.85, "HISS": 4.29, "TASK": 3.46, "r²SCAN": 2.93}, {"member": "NH", "note": "In HSE06 these two charges are never the lowest together. In HSE06's charge +2 the group has come apart, as H247 has left it. In HSE06's charge +1 the group has come apart, as H247 has left it. ", "HSE06": -0.86, "HISS": -0.41, "TASK": -1.98, "r²SCAN": -1.63}], "agreement": {"margin": 0.05, "HISS against HSE06": {"on_each_member's_sign": {"agree": 3, "disagree": 0}, "on_each_pair's_order": {"agree": 2, "disagree": 0, "too_close_to_tell": 1}, "mean_difference": 0.44, "mean_absolute_difference_as_percent_of_the_mean_size": 15.4, "mean_absolute_difference_in_changes_between_members_as_percent_of_their_mean_size": 0.4}, "TASK against HSE06": {"on_each_member's_sign": {"agree": 3, "disagree": 0}, "on_each_pair's_order": {"agree": 2, "disagree": 0, "too_close_to_tell": 1}, "mean_difference": -0.637, "mean_absolute_difference_as_percent_of_the_mean_size": 22.3, "mean_absolute_difference_in_changes_between_members_as_percent_of_their_mean_size": 15.5}, "r²SCAN against HSE06": {"on_each_member's_sign": {"agree": 3, "disagree": 0}, "on_each_pair's_order": {"agree": 2, "disagree": 0, "too_close_to_tell": 1}, "mean_difference": -0.873, "mean_absolute_difference_as_percent_of_the_mean_size": 30.6, "mean_absolute_difference_in_changes_between_members_as_percent_of_their_mean_size": 3.4}}}, {"quantity": "the level +1/−1 with the passivant, in eV over the valence edge of amorphous InGaZnO₄", "methods_and_checks": ["Plane-wave PAW DFT, with waves that fade out about a cutoff of 510 eV and end at 561, the one k-point (¼, ¼, ¼) and 0.01 eV of Gaussian smearing. The meta-GGA r²SCAN and the screened hybrid HSE06 each relaxed all the atoms, at a fixed lattice. The learned potential PET-MAD proposed the forms. Each defect is in its lowest held charge, and a group such as OH is whole unless a note says otherwise. A layer's band edges are calculated apart, in the same functional on a k-mesh, and lined up by the potential at its inner atoms. They are the bulk material's, and lack a thin layer's confinement, though a monolayer's are those of the lone sheet. A crystal's have r²SCAN's shift from spin–orbit coupling, which nothing else has, and a glass's lie in the tails of its bands. Against 10 measured activation energies of H₂'s reaction with dangling bonds and of the H's loss, with zero-point terms, HSE06 was 0.35 eV off on average (16% of their size). That missed our marks, but beat predicting no change between like cases. The others' mean misses were: HISS 0.36 eV (17%), r²SCAN 0.39 eV (18%). At the Si and Ge of a channel, its barriers counted from H₂ in the gas were on average 0.33 eV too low (21%), and its energies to free an H atom 0.48 eV too high (18%). Some of the measured barriers count from H₂ dissolved in the oxide, which could move that first error by 0.1 eV (6%) either way. Those are all in Si, SiGe, SiC or SiO₂, and no other material's, passivant's or step's energy was checked. r²SCAN's anharmonic X–H stretches were on average 2.6% from 12 measured ones, some of them on free surfaces. That failed our check, as it did no better between like cases than predicting no change. Against 10 measured levels of dangling bonds at Si and SiC under SiO₂, HSE06 was 0.58 eV off on average (28% of the gap). That failed our check, as it did no better between like cases than predicting no change. On Si its +1/0 levels were on average 0.31 eV too low (28%), and its 0/−1 levels 0.13 eV too high (12%). On SiC those of a C adatom over a second-layer C, which may not be the measured centre, were 2.01 eV too high (62%). Against 46 measured levels of main-group defects in bulk crystals, placed in the middle of such stacks' channels, HSE06 gave a value for 43, and was 0.13 eV off on average (7% of the gap). That missed our marks, but beat predicting no change between like cases. Against 24 measured levels of transition metals placed likewise, HSE06 was 0.18 eV off on average (13% of the gap). That passed our check. Against 9 measured levels in insulators, which are less surely assigned, HSE06 gave a value for 7, and was 0.54 eV off on average (8% of the insulator's calculated gap), mostly too low. That missed our marks, but beat predicting no change between like cases. Against 36 measured valence offsets at insulators, HSE06 was 0.73 eV off on average (36% of their size), mostly too low. That missed our marks, but beat predicting no change between like cases. HSE06's isotropic hyperfine couplings were a median of 22% from 9 measured ones. That missed our marks, but beat predicting no change between like cases. For amorphous SiO₂ on amorphous InGaZnO₄ (model 2), the HSE06 barrier for holes from amorphous InGaZnO₄ into amorphous SiO₂, as a mean over its interfaces, is 0.48 eV (30%) under one laboratory's measurement."], "members": [{"member": "F", "HSE06": 3.76, "HISS": 4.37, "TASK": 3.24}, {"member": "H", "note": "In HSE06's charge +3 the passivant has left the vacancy's neighbours, and bonds only to O100. That charge's energies and levels are those of the open vacancy with the passivant beside it. ", "HSE06": 3.77, "HISS": 4.38, "TASK": 3.25}], "agreement": {"margin": 0.05, "HISS against HSE06": {"on_each_member's_sign": {"agree": 2, "disagree": 0}, "on_each_pair's_order": {"agree": 0, "disagree": 0, "too_close_to_tell": 1}, "mean_difference": 0.61, "mean_absolute_difference_as_percent_of_the_mean_size": 16.2, "mean_absolute_difference_in_changes_between_members_as_percent_of_their_mean_size": null}, "TASK against HSE06": {"on_each_member's_sign": {"agree": 2, "disagree": 0}, "on_each_pair's_order": {"agree": 0, "disagree": 0, "too_close_to_tell": 1}, "mean_difference": -0.52, "mean_absolute_difference_as_percent_of_the_mean_size": 13.8, "mean_absolute_difference_in_changes_between_members_as_percent_of_their_mean_size": null}}}, {"quantity": "the level 0/−1 with the passivant, in eV over the valence edge of amorphous InGaZnO₄", "methods_and_checks": ["Plane-wave PAW DFT, with waves that fade out about a cutoff of 510 eV and end at 561, the one k-point (¼, ¼, ¼) and 0.01 eV of Gaussian smearing. The meta-GGA r²SCAN and the screened hybrid HSE06 each relaxed all the atoms, at a fixed lattice. The learned potential PET-MAD proposed the forms. Each defect is in its lowest held charge, and a group such as OH is whole unless a note says otherwise. A layer's band edges are calculated apart, in the same functional on a k-mesh, and lined up by the potential at its inner atoms. They are the bulk material's, and lack a thin layer's confinement, though a monolayer's are those of the lone sheet. A crystal's have r²SCAN's shift from spin–orbit coupling, which nothing else has, and a glass's lie in the tails of its bands. Against 10 measured activation energies of H₂'s reaction with dangling bonds and of the H's loss, with zero-point terms, HSE06 was 0.35 eV off on average (16% of their size). That missed our marks, but beat predicting no change between like cases. The others' mean misses were: HISS 0.36 eV (17%), r²SCAN 0.39 eV (18%). At the Si and Ge of a channel, its barriers counted from H₂ in the gas were on average 0.33 eV too low (21%), and its energies to free an H atom 0.48 eV too high (18%). Some of the measured barriers count from H₂ dissolved in the oxide, which could move that first error by 0.1 eV (6%) either way. Those are all in Si, SiGe, SiC or SiO₂, and no other material's, passivant's or step's energy was checked. r²SCAN's anharmonic X–H stretches were on average 2.6% from 12 measured ones, some of them on free surfaces. That failed our check, as it did no better between like cases than predicting no change. Against 10 measured levels of dangling bonds at Si and SiC under SiO₂, HSE06 was 0.58 eV off on average (28% of the gap). That failed our check, as it did no better between like cases than predicting no change. On Si its +1/0 levels were on average 0.31 eV too low (28%), and its 0/−1 levels 0.13 eV too high (12%). On SiC those of a C adatom over a second-layer C, which may not be the measured centre, were 2.01 eV too high (62%). Against 46 measured levels of main-group defects in bulk crystals, placed in the middle of such stacks' channels, HSE06 gave a value for 43, and was 0.13 eV off on average (7% of the gap). That missed our marks, but beat predicting no change between like cases. Against 24 measured levels of transition metals placed likewise, HSE06 was 0.18 eV off on average (13% of the gap). That passed our check. Against 9 measured levels in insulators, which are less surely assigned, HSE06 gave a value for 7, and was 0.54 eV off on average (8% of the insulator's calculated gap), mostly too low. That missed our marks, but beat predicting no change between like cases. Against 36 measured valence offsets at insulators, HSE06 was 0.73 eV off on average (36% of their size), mostly too low. That missed our marks, but beat predicting no change between like cases. HSE06's isotropic hyperfine couplings were a median of 22% from 9 measured ones. That missed our marks, but beat predicting no change between like cases. For amorphous SiO₂ on amorphous InGaZnO₄ (model 2), the HSE06 barrier for holes from amorphous InGaZnO₄ into amorphous SiO₂, as a mean over its interfaces, is 0.48 eV (30%) under one laboratory's measurement."], "members": [{"member": "F", "note": "In HSE06 these two charges are never the lowest together. ", "HSE06": 3.68, "HISS": 4.46, "TASK": 3.03}, {"member": "H", "note": "In HSE06 these two charges are never the lowest together. In HSE06's charge +3 the passivant has left the vacancy's neighbours, and bonds only to O100. That charge's energies and levels are those of the open vacancy with the passivant beside it. ", "HSE06": 3.69, "HISS": 4.48, "TASK": 3.04}], "agreement": {"margin": 0.05, "HISS against HSE06": {"on_each_member's_sign": {"agree": 2, "disagree": 0}, "on_each_pair's_order": {"agree": 0, "disagree": 0, "too_close_to_tell": 1}, "mean_difference": 0.785, "mean_absolute_difference_as_percent_of_the_mean_size": 21.3, "mean_absolute_difference_in_changes_between_members_as_percent_of_their_mean_size": null}, "TASK against HSE06": {"on_each_member's_sign": {"agree": 2, "disagree": 0}, "on_each_pair's_order": {"agree": 0, "disagree": 0, "too_close_to_tell": 1}, "mean_difference": -0.65, "mean_absolute_difference_as_percent_of_the_mean_size": 17.6, "mean_absolute_difference_in_changes_between_members_as_percent_of_their_mean_size": null}}}]}